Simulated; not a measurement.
{"film": "amorphous In–Ga–Zn oxide (In:Ga:Zn = 3:1:2)", "defect": "an oxygen vacancy", "method": "Plane-wave PAW DFT in VASP 6.6.1, with the potentials In_d, Ga_d_GW, Zn, O and H, at 450 eV, in a periodic amorphous cell of about 72 metal atoms, made self-consistent at the one k-point (¼, ¼, ¼). Each run begins with a rough one in PBEsol, which in a charged cell gives a BRMIX warning, as it starts from neutral atoms. Every run is a single point at a structure that r²SCAN relaxed in our DFT code, in a cell that a learned potential had quenched. A defect's structure is a minimum from a search about one site. It needn't be the lowest there, nor its charge the stable one. The cell has one defect for about 100 O, and a uniform background cancels any charge. Its O are matched to the perfect film's by the least movement, which also names any vacant site, and a distance from the defect is from the nearest of that site and its H. r²SCAN and LAK are meta-GGAs, and HSE06 is a screened hybrid. A quadrupole coupling, as NMR sees it, is C_Q = eQV_zz/h, where V_zz is the largest principal value in size of the electric field gradient at the nucleus, with the atoms at rest and no spin. η is that tensor's asymmetry, from 0 to 1, and near 1 the sign of C_Q means little. Q is 2.85783 for ²H, −25.58 for ¹⁷O, 772 for ¹¹⁵In, 107 for ⁷¹Ga and 122 for ⁶⁷Zn, in mb (Pyykkö, Mol. Phys. 116, 1328, 2018), the last good to 8%. The cores are frozen, so their polarisation is left out. The atoms described are any H, any hydroxyl's O, the nearest metal to any H on metal and, where electrons are trapped, the nearby metal or pair of metals whose spheres gain most s electrons in r²SCAN. Beside an H, those must also match the metals that hold the electrons in our DFT code. If that leaves no O or no metal, the most changed one is added, which is that within 4 Å whose 1s level the defect moves most, up or down. In, Ga and Zn count as bonded to O within 2.65, 2.35 and 2.5 Å, and to H within 2.45, 2.2 and 2.25, and H to O within 1.3.", "film's_making": "The film is modelled by 7 cubic, periodic and stoichiometric cells of 168 atoms, with no surface and no hydrogen of their own. A learned potential cooled each from a melt, at 10 K/ps from 1,900 to 700 K, at no pressure. 1 more of this film's cells was dropped for beginning to crystallise. r²SCAN relaxed the cells to zero pressure, though a cube keeps a shear stress of about 1 GPa, and aged them: it put a vacancy (neutral, and +2) or a proton at each O, or a hydride beside each metal atom, relaxed, undid that and relaxed again, and kept any form that was over 0.04 eV lower with no O–O or metal–metal bond. A wider search can still find lower ones. A sputtered or ALD film isn't made so, and its structure may differ.", "known_errors": "Against PySCF's r²SCAN with all electrons in 11 small molecules, the gradients at In, Ga and Zn were on average 10 to 12% too small with the usual potentials, and 2 to 4% with semicore ones, which free the next s and p shells. With either they were about 4% too small at O, and 3% too large at H. In four cells of amorphous InGaZnO₄, semicore potentials raised In's by 10%, Ga's by 9% and Zn's by 4%. No value here is corrected for that. In five defects' cells with the usual potentials, a cutoff of 600 eV or four k-points moved an element's in r²SCAN by under 1% on average. No larger cell was tried, and no second code has repeated a film.", "lab_check": "Against seven measured couplings of Zn, Ga and O in crystalline oxides and hydroxides, r²SCAN's median miss was 20%, which misses our bar of 15%, LAK's 20% and HSE06's 18%. r²SCAN's were 20 to 26% too small at three Ga, 43% at the one Zn, and up to 17% too large at three O. With semicore potentials, which we tried afterwards, its median miss was 18%. We found none at In or H, or in a film.", "series": "Quadrupole couplings: oxygen vacancies in amorphous In–Ga–Zn oxide (In:Ga:Zn = 3:1:2)", "cell": {"name": "cell 7, site 76", "atoms_with_no_defect": "In36 Ga12 Zn24 O96", "side_Å": 12.89, "film's_density_g/cm³": 6.19}, "charge": "0", "metals_about_the_vacant_site_in_the_perfect_film": "In2GaZn", "atoms_within_4_Å_of_the_defect_or_described_below,_by_their_numbers_in_this_cell,_xyz_in_Å": "the vacant site: 0.00 0.00 0.00; In 0: -1.47 0.69 0.49; Ga 36: 0.31 -0.96 1.52; O 90: -0.31 2.35 -0.17; O 131: -2.23 0.02 -1.38; In 1: -0.64 -0.38 -2.59; Zn 64: 1.61 2.16 -0.36; O 159: -0.74 -2.56 -1.09; O 128: 2.11 -1.48 1.32; O 138: 2.33 0.89 -1.59; O 147: -0.82 -2.53 1.93; O 149: 0.62 -0.30 3.25; O 74: -1.27 2.10 2.29; O 108: -0.30 1.69 -3.06; Ga 41: -1.72 -3.13 0.42; O 92: 0.84 -1.68 -3.15; O 117: -3.52 1.01 1.01; Zn 62: 1.02 -3.23 -1.83; Zn 50: -3.60 -1.31 -1.11", "about_this_form": ["In r²SCAN this form's highest filled level lies 0.3 to 0.7 eV under the conduction edge. "], "nuclei": [{"nucleus": "¹⁷O of atom 147", "is": "the most changed O within 4 Å", "neighbours_(and_how_many_O_each_metal_has)": "Ga at 1.86 Å (4 O), Ga at 1.89 Å (4 O), Ga at 1.98 Å (3 O)", "from_the_defect_Å": 3.29, "in_the_perfect_film": "Ga at 1.87 Å (4 O), Ga at 1.88 Å (4 O), Ga at 1.89 Å (4 O)", "moved_from_there_Å": 0.28, "in_the_perfect_film_in_r²SCAN": {"C_Q_MHz": 5.31, "η": 0.18}, "C_Q_MHz": {"r²SCAN": 4.72, "LAK": 4.46, "HSE06": 4.93}, "η": {"r²SCAN": 0.47, "LAK": 0.49, "HSE06": 0.48}}, {"nucleus": "¹¹⁵In of atom 0", "is": "a metal with a share of the trapped electrons", "neighbours": "O at 2.12, 2.13, 2.14 and 2.29 Å; nearest metal Ga at 2.64 Å", "from_the_defect_Å": 1.69, "in_the_perfect_film": "O at 2.06, 2.13, 2.15, 2.20, 2.29 and 2.32 Å; nearest metal Zn at 3.19 Å", "moved_from_there_Å": 0.82, "s_electrons_gained_in_r²SCAN": 0.11, "in_the_perfect_film_in_r²SCAN": {"C_Q_MHz": 216, "η": 0.97}, "C_Q_MHz": {"r²SCAN": -163, "LAK": -176, "HSE06": -180}, "η": {"r²SCAN": 0.88, "LAK": 0.79, "HSE06": 0.84}}, {"nucleus": "⁷¹Ga of atom 36", "is": "a metal with a share of the trapped electrons", "neighbours": "O at 1.87, 1.88 and 1.98 Å; nearest metal In at 2.64 Å", "from_the_defect_Å": 1.83, "in_the_perfect_film": "O at 1.82, 1.84, 1.85 and 1.88 Å; nearest metal In at 3.03 Å", "moved_from_there_Å": 0.18, "s_electrons_gained_in_r²SCAN": 0.1, "in_the_perfect_film_in_r²SCAN": {"C_Q_MHz": -12.6, "η": 0.92}, "C_Q_MHz": {"r²SCAN": -20.3, "LAK": -22.1, "HSE06": -21.6}, "η": {"r²SCAN": 0.48, "LAK": 0.45, "HSE06": 0.49}}], "other_atoms_within_4_Å": {"columns": "the atom (and its neighbours), its distance from the defect in Å, C_Q in MHz in the perfect film in r²SCAN, the same here in r²SCAN, LAK and HSE06, and η here in r²SCAN", "rows": ["O 90 (In3Zn) 2.38 0.38 1.32 1.31 -1.35 0.96", "O 131 (In2Zn) 2.62 -2.25 4.24 3.94 4.48 0.72", "In 1 (4 O, was 6 O) 2.69 -346 -317 -316 -339 0.67", "Zn 64 (4 O) 2.72 -24.8 -22.9 -23.2 -24.1 0.44", "O 159 (InGaZn, was In2GaZn) 2.88 -2.60 3.01 2.86 3.15 0.78", "O 128 (InGa2) 2.90 4.95 5.29 4.81 5.54 0.88", "O 138 (In2Zn2) 2.96 -2.36 -3.99 -3.76 -4.10 0.57", "O 149 (In2Ga) 3.32 4.81 4.35 4.03 4.65 0.23", "O 74 (In3Zn) 3.35 -1.94 -2.12 -1.99 -2.32 0.62", "O 108 (In3Zn) 3.51 -2.20 -2.30 -2.17 -2.45 0.47", "Ga 41 (4 O) 3.60 24.6 21.2 21.1 21.8 0.06", "O 92 (In2GaZn) 3.67 4.28 4.14 3.94 4.28 0.84", "O 117 (In2Zn2, was In2Zn) 3.80 4.95 -3.30 -3.07 -3.55 0.63", "Zn 62 (5 O) 3.85 15.4 -15.7 16.1 -16.4 1.00", "Zn 50 (4 O) 4.00 17.0 -13.7 -14.0 -14.2 0.69"]}, "run_times": ["r²SCAN ground state, with core levels and field gradients, in VASP, 2 runs (167 to 168 atoms): 543 to 721 s each on 16 vCPUs (AMD EPYC, Intel Xeon).", "LAK ground state, with core levels and field gradients, in VASP (167 atoms): 1,005 s on 16 vCPUs (AMD EPYC).", "HSE06 ground state, with core levels and field gradients, in VASP (167 atoms): 4,480 s on 16 vCPUs (AMD EPYC)."]}